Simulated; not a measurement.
{"formula": "SrCaSi", "space_group": "Pnma", "property": "point defect", "of": {"defect": "Sr on Ca's site"}, "method": {"name": "r²SCAN supercell at one k-point, searched from several starting structures in PBEsol, corrected for its size, and set against HSE06's band edges", "program": "VASP 6.6.1, with our DFT code for the band edges and the permittivity, and pydefect 0.10.1 for the correction", "known_error": "This sort of defect wasn't checked systematically, but donors' levels deeper than 0.1 eV were 0.4 eV from measured ones on average, and anion vacancies' 0.6 eV; formation energies were 0.5 eV off for Schottky and Frenkel pairs, nearly all in halides, and a like calculation of neutral oxygen vacancies was 0.8 eV off."}, "notes": ["Charges from +2 to −2 were calculated, in a supercell of 48 atoms whose images lie 12.2 Å apart. There, at one mean-value k-point, away from Γ, VASP relaxed 15 defect structures with PBEsol, and then, with r²SCAN, the best at each charge that the defect held. A relaxation stops, often at its first step in the second functional, once it is predicted to gain under 4 meV more in the first or 8 meV in the second, and that gain is counted. One that runs out of steps may have up to 50 meV left. The size correction (after Kumagai and Oba) uses a static permittivity of 23 to 26 by axis.", "An electron that might trap itself beside it wasn't sought. Only the nearest neighbours are listed, so longer bonds may be left out."], "values": {"host_band_gap_eV": 0.86, "stable_charges": [0], "transition_levels": [], "formation_energy_with_fermi_level_at_valence_band_top_eV": {"0": 0.06}, "formation_energy_with_fermi_level_in_mid_gap_eV": 0.06, "growth_for_these_energies": {"favours_the_defect": "most", "chemical_potentials_from_elements_at_0_K_eV": {"Sr": 0.0, "Ca": -0.25}, "in_equilibrium_with": ["solid Sr₂Si from the Materials Project"]}, "opposite_growth": {"chemical_potentials_from_elements_at_0_K_eV": {"Sr": -0.01, "Ca": 0.0}, "in_equilibrium_with": ["solid Ca₂Si from the Materials Project"], "adds_to_formation_energy_eV": 0.26}}, "structure": {"cell": {"a": 8.098, "b": 4.933, "c": 9.097}, "sites": [["Sr", "4c", 0.0222, 0.25, 0.1794], ["Ca", "4c", 0.1475, 0.25, 0.5744], ["Si", "4c", 0.2681, 0.25, 0.895]], "relaxed_in": "r²SCAN", "starting_structure": "a measured one from the Crystallography Open Database"}, "ground_state": {"method": "r²SCAN", "program": "our DFT code", "energy_above_hull_meV_per_atom": 0, "magnetic_order": "none"}, "notes_on_the_results": {"notes": ["Aligned by the mean electrostatic potential, HSE06's valence-band top lies 0.15 eV below r²SCAN's, and its conduction-band bottom 0.01 eV above r²SCAN's, whose gap is 0.69 eV with the supercell's settings. Unless it is said below, a deep level stays put while those edges move, so its depth changes by that edge's shift.", "The defect is neutral at every Fermi level, with no level in the gap.", "At a charge of 0, it has 4 Si at 3.12 to 3.18 Å, 4 Sr at 3.64 to 3.77 Å and 2 Ca at 3.75 Å, where Ca had 4 Si at 3.04 to 3.09 Å, 4 Sr at 3.60 to 3.76 Å and 2 Ca at 3.69 Å.", "The remaining notes are on the crystal's structure and ground state.", "At its size, the gap in r²SCAN is typically 20 to 40% too narrow, by our tests, and can be under half the real one."]}, "run_times": {"this_property": ["Our DFT code, r²SCAN single point (12 atoms, 45 k-points): 8 s on 4 vCPUs (AMD EPYC).", "Our DFT code, HSE06 single point with band energies (12 atoms, 54 k-points, bands at 3 k-points): 2.5 min on 16 vCPUs (AMD EPYC).", "Our DFT code, r²SCAN single point with band energies (12 atoms, 54 k-points, bands at 4 k-points): 9 s on 4 vCPUs (AMD EPYC).", "Our DFT code, r²SCAN DFPT Γ-point phonons, permittivity and Born charges with their ground state (12 atoms, 108 k-points, 500-point k-mesh for the density and further k-points of its own for the field's response): 2.3 min on 16 vCPUs (AMD EPYC).", "pydefect, finite-size charge corrections, 12 runs: 2 to 3 s each on 4 vCPUs (AMD EPYC), summing to 31 s.", "Its runs, timed or not, include those on the perfect crystal, and any on an element, but not those behind its hull of competing phases."]}}